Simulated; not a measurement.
{"formula": "YBiO4", "space_group": "P2/c", "property": "point defect", "of": {"defect": "interstitial Bi"}, "method": {"name": "DD-RSH-CAM supercell at one k-point, with the atoms held where r²SCAN left them after a search in PBEsol, and corrected for its size", "program": "VASP 6.6.1, with our DFT code for the band gap and the permittivities, and pydefect 0.10.1 for the correction"}, "notes": ["Charges from +5 to +1 were calculated, in a supercell of 72 atoms whose images lie 9.6 Å apart. There, at one mean-value k-point, away from Γ, VASP relaxed 19 defect structures with PBEsol, and then, with r²SCAN, the best at each charge that the defect held. A relaxation stops, often at its first step in the second functional, once it is predicted to gain under 4 meV more in the first or 8 meV in the second, and that gain is counted. One that runs out of steps may have up to 50 meV left. The size correction (after Kumagai and Oba) uses a static permittivity of 18 to 32 by axis.", "Only its likeliest places were calculated, so a lower one may have been missed. Only the nearest neighbours are listed, so longer bonds may be left out.", "In our tests on nine oxides of Zn, Cd or main-group metals, DD-RSH-CAM's gap was always wider than the measured one, by 0.7 eV on average. So this gap may be too wide, and levels may lie nearer one edge or both than is given.", "The remaining notes are on the crystal's structure and ground state.", "The gap in r²SCAN is typically 20 to 30% too narrow, by our tests."], "caution": "Some of these results are doubtful; see the notes after them.", "structure": {"cell": {"a": 5.251, "b": 5.509, "c": 5.469, "beta": 94.39}, "sites": [["Y", "2e", 0, 0.2341, 0.25], ["Bi", "2f", 0.5, 0.7147, 0.25], ["O", "4g", 0.2442, 0.0593, 0.5709], ["O", "4g", 0.2529, 0.4508, 0.9779]], "relaxed_in": "r²SCAN", "starting_structure": "a calculated one, made by putting other elements into a structure from the Materials Project or the Crystallography Open Database and relaxing it with the learned potential PET-OMat"}, "values": {"host_band_gap_eV": 3.04, "stable_charges": null, "transition_levels": [{"charges": "+5/+3", "above_valence_band_eV": 1.85, "below_conduction_band_eV": 1.19}, {"charges": "+3/+1", "above_valence_band_eV": 2.57, "below_conduction_band_eV": 0.47}, {"charges": "+1/0", "above_valence_band_eV": null, "below_conduction_band_eV": null}]}, "ground_state": {"method": "r²SCAN", "program": "our DFT code", "energy_above_hull_meV_per_atom": 0, "magnetic_order": "none"}, "notes_on_the_results": {"notes": ["VASP then ran DD-RSH-CAM on five of the defect's structures and on the perfect cell, with the atoms held. Those are the states that were stable in r²SCAN or might become so, and the hybrid hasn't tested any other charge. The valence-band top is the perfect cell's highest level, moved by r²SCAN's step from its k-point to the true top, and the gap of 3.0 eV is DD-RSH-CAM's by our DFT code. These values leave out spin–orbit coupling, which widens the ground state's gap by 0.03 eV. DD-RSH-CAM's share of exact exchange falls from 100% at short range to 18% at long range, which is the inverse of the crystal's electronic permittivity, and is half way between at 0.3 Å.", "The study in r²SCAN has these doubts. No charge more negative than +1 was calculated. The defect may rearrange again to take more carriers, so which of those are stable isn't known. The hybrid ran only on its structures, so a level beside a charge of 0 isn't settled here either.", "As the Fermi level rises through the gap, the defect's charge seems to go from +5 to +3, then +1, then 0. (+5/+3) lies 1.85 eV above the valence-band top and 1.19 eV below the conduction-band bottom. It takes more than one electron at once, but there the charge +4 lies 0.07 eV higher, so near that a negative U isn't shown. (+3/+1) lies 2.57 eV above the valence-band top and 0.47 eV below the conduction-band bottom. It takes more than one electron at once (negative U), and there the charge +2 lies 0.15 eV higher. (+1/0) is shallow: no supercell had that charge, and a hydrogen-like model with a calculated band mass of 0.4 free-electron masses binds it by roughly 0.011 eV. No negative state was found to be stable in the gap.", "Counting from the valence-band top, the study from r²SCAN's energies, in HSE06's gap of 2.2 eV, has (+5/+3) at 1.32 eV; (+3/+1) at 1.93 eV; (+1/0) shallow, about 0.011 eV from the conduction-band bottom by a hydrogen-like model. That puts (+5/+3) 0.84 eV and (+3/+1) 0.23 eV below HSE06's conduction-band bottom. Not all of that study's levels are settled.", "At a charge of +3, it has 8 O at 2.28 to 2.50 Å. At a charge of +1, it has 8 O at 2.24 to 2.60 Å. At a charge of +5, it has 8 O at 2.17 to 2.30 Å.", "At a charge of +1, DD-RSH-CAM leaves a force of 0.9 eV/Å, net of any in the perfect cell, on an atom, so that state might gain up to some tenths of an eV by relaxing.", "No run was made at a charge of 0, so a deeper state there isn't ruled out. No run was made at a negative charge, since the search stops where PBEsol shows no level of the defect's own for more electrons, so such a state isn't ruled out. At a charge of +5 the correction for the cell's size is 3.4 eV. It takes the charge as a point, and hasn't been tested here at so high a charge, so what rests on that state is less sure than usual. No search was made for a distortion that traps its electron on the host's atoms, and one so light is taken to stay free."], "on_the_method": {"known_error": "This sort of defect wasn't checked systematically, but donors' levels deeper than 0.1 eV were 0.4 eV from measured ones on average, and anion vacancies' 0.2 eV."}}, "run_times": {"this_property": ["Our DFT code, r²SCAN DFPT permittivity and Born charges with their ground state (12 atoms, 150 k-points, further k-points of its own for the field's response): 91 s on 16 vCPUs (AMD EPYC).", "Our DFT code, RPA@r²SCAN dielectric matrix at one q-point with its ground state (12 atoms, 4 k-points, 658 empty bands, 150 eV screening cutoff): 13 s on 16 vCPUs (AMD EPYC).", "Our DFT code, DD-RSH-CAM single point (12 atoms, 90 k-points): 66 s on 16 vCPUs (AMD EPYC).", "Our DFT code, DD-RSH-CAM's screened stand-in single point with band energies (12 atoms, 90 k-points, bands at 1 k-point): 71 s on 16 vCPUs (AMD EPYC).", "Our DFT code, r²SCAN single point (12 atoms, 60 k-points): 5 s on 4 vCPUs (Intel Xeon 6975P-C).", "Our DFT code, HSE06 single point with band energies (12 atoms, 90 k-points, bands at 1 k-point): 70 s on 16 vCPUs (AMD EPYC).", "Our DFT code, r²SCAN single point with band energies (12 atoms, 126 k-points, bands at 4 k-points): 10 s on 4 vCPUs (AMD EPYC).", "Our DFT code, r²SCAN DFPT Γ-point phonons, permittivity and Born charges with their ground state (12 atoms, 150 k-points, further k-points of its own for the field's response): 2.1 min on 16 vCPUs (AMD EPYC).", "pydefect, finite-size charge corrections, 29 runs: 2 to 4 s each on 4 vCPUs, summing to 77 s.", "Its runs, timed or not, include those on the perfect crystal, and the semilocal search for the defect's structures."]}}